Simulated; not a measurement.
{"formula": "(NH4)2TcCl6", "space_group": "Fm-3m", "property": "refractive index and optical absorption", "method": {"name": "r²SCAN+rVV10 by independent particles, moved to HSE06's gap, without excitons, local fields, phonons or spin–orbit coupling", "program": "dft", "known_error": "We have no test on magnets, and in our tests on 54 other crystals with direct gaps over 1.2 eV, it missed the refractive index measured below the gap by 3% on average."}, "notes": ["In a magnet one shift for all transitions is crude, and those within an ion's own shell, which colour many such crystals, are missing. Its magnetic order, with its orbitals, has less symmetry than the given structure, and so adds to any difference between polarisations. Domains, or warmth, would average that part out.", "The onsets share the error of HSE06's gap. In our one test on a magnet of a 4d or 5d metal HSE06's gap was about 2 eV wider than the measured one, and in 44 magnetic insulators of 3d metals it missed by 0.7 eV on average.", "The remaining notes are on the crystal's structure and ground state.", "Without a U, the gap in r²SCAN+rVV10 of a compound with moments on an open d shell can be several times too narrow.", "r²SCAN+rVV10 can choose the wrong magnetic order, or give one to a crystal that really has none."], "caution": "Some of these results are doubtful; see the notes after them.", "values": {"refractive_index_at_long_wavelengths": 1.91, "electronic_permittivity": 3.66, "refractive_index_at_589_nm": 1.98, "abbe_number": 16, "onset_of_direct_absorption_at_1_per_μm_eV": 3.46, "onset_above_band_gap_eV": 0.4, "onset_of_direct_absorption_at_10_per_μm_eV": 3.5, "direct_absorption_at_589_nm_per_μm": 0, "efficiency_of_an_ideal_solar_cell_0.5_μm_thick_by_direct_absorption_percent": 1.1}, "structure": {"cell": {"a": 9.766}, "sites": [["N", "8c", 0.25, 0.25, 0.25], ["H", "32f", 0.3106, 0.3106, 0.3106], ["Tc", "4a", 0, 0, 0], ["Cl", "24e", 0.2417, 0, 0]], "relaxed_in": "r²SCAN+rVV10", "starting_structure": "a calculated one, made by putting other elements into a structure from the Materials Project or the Crystallography Open Database and relaxing it with the learned potential PET-OMat"}, "ground_state": {"method": "r²SCAN+rVV10", "program": "dft", "energy_above_hull_meV_per_atom": 0, "magnetic_order": "antiferromagnetic"}, "notes_on_the_results": {"notes": ["Every transition is moved up by 1.17 eV, which makes the least direct gap 3.24 eV, as in HSE06. The band gap in HSE06 is 3.05 eV, and without phonons nothing is absorbed between the two.", "The transition across r²SCAN+rVV10's least direct gap is forbidden or nearly so: its Kane energy 2|p|²/m is under 0.01 eV. The first transition at that point whose mean Kane energy is 1 eV or more lies 0.91 eV higher.", "The polarisations' onsets lie close together: their spread, from where one reaches 1 per μm to where all do, is 0.01 eV.", "Up to 10 eV, the mean ε₂, smoothed by 0.1 eV, has 6 peaks, of which the lowest in energy and the most prominent are 1.6 at 3.6 eV, 3.8 at 4.4 eV, 3.7 at 6.2 eV and 3.6 at 7.0 eV.", "Sunlight (AM1.5G) offers 1.6 mA/cm² above the band gap of 3.05 eV, of which a film 500 nm thick on a mirror, with no reflection at its front, absorbs 0.4 by direct transitions. With only the radiative loss of a perfect absorber with that gap, a film's efficiency would be 1.1%.", "The order of its spins splits polarisations that the given structure makes alike, so the spread of the onsets is unsure, and the birefringence may owe something to that order."]}, "run_times": {"this_property": ["HSE06 single point with band energies (34 atoms, 3×3×3 k-mesh, bands at 6 k-points, spin-polarised): 39 s on 16 vCPUs (Intel Xeon).", "r²SCAN+rVV10 single point with independent-particle optics (34 atoms, 108 k-points, 186 bands, k·p interpolation between the k-points, spin-polarised): 72 s on 16 vCPUs (Intel Xeon).", "r²SCAN+rVV10 single point with independent-particle optics (34 atoms, 108 k-points, 1 k-point for the optics, 58 empty bands, spin-polarised): 29 s on 16 vCPUs (Intel Xeon).", "Together these used 37 vCPU-minutes."]}}